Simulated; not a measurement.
{"formula": "CaCoIrP2", "space_group": "I-4m2", "property": "magnetic moments under pressure", "method": {"name": "r²SCAN, from cells of slightly less and more volume with the shape and atoms relaxed, at 0 K", "program": "dft", "known_error": "In our tests of r²SCAN on three strongly magnetic metals, the net moment's fall with pressure was within 12% of the measured one in two of them, but three times too small in YFe₂, and in 29 crystals whose d ln m/d ln V was 1 or more, another meta-GGA found no magnetic order in half, and typically differed by a factor of two in the rest."}, "notes": ["The values leave out spin–orbit coupling.", "The remaining notes are on the crystal's structure and ground state.", "r²SCAN puts the magnetic metals Cr, Fe and Co too low in energy beside many of their compounds, so one that has been made can seem unstable, most of all where that element is among its competing phases.", "r²SCAN can give a metal moments that are too large, or that the real one lacks, and can choose the wrong order."], "values": {"log_moment_slope_with_log_volume": 1.85, "hydrostatic_bulk_modulus_GPa": 113}, "structure": {"cell": {"a": 3.967, "c": 9.635}, "sites": [["Ca", "2a", 0, 0, 0], ["Co", "2c", 0, 0.5, 0.25], ["Ir", "2d", 0, 0.5, 0.75], ["P", "4e", 0, 0, 0.3746]], "relaxed_in": "r²SCAN", "starting_structure": "a calculated one from the Alexandria database"}, "ground_state": {"method": "r²SCAN", "program": "dft", "energy_above_hull_meV_per_atom": 80, "magnetic_order": "antiferromagnetic"}, "notes_on_the_results": {"notes": ["With 2% less and more volume (steps of 0.02 in ln V), and the shape and atoms relaxed, in the same magnetic order, the pressure changes by +2.48 and −2.05 GPa, which is a bulk modulus of 113 GPa. Each 1% of volume changes a by 0.24% and c by 0.51%.", "The integral of the spin density's size, which is 0.30 μB per atom, changes by −3.78% when squeezed and by +3.60% when stretched, so d ln m/d ln V is 1.85."]}, "run_times": {"this_property": ["r²SCAN relaxation in a fixed cell, 8 runs (10 atoms, 588 k-points, spin-polarised): from 19 s to 80 s (both of those: 3 steps) on 16 vCPUs, summing to 4.9 min."]}}